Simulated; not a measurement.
{"material": "amorphous Y₉₁Al₉ oxide", "family": "amorphous high-κ oxides", "design": {"base": "Y", "second": "Al", "second_percent": 9, "third": null, "third_percent": 0, "fourth": null, "fourth_percent": 0, "nitrogen": 0}, "nominal_atomic_percent": {"Al": 3.6, "O": 60.0, "Y": 36.4}, "method": "One cell of this glass, which learned potentials quenched from the melt and DFT then relaxed. One cell's values scatter about the glass's. Springs kept the hot anions from pairing. So fast a quench leaves more disorder than a real glass has, and the composition may really crystallise or unmix. VASP then calculated the cells in r²SCAN+rVV10 at one k-point, without spin. A cell counts as relaxed if no force is over 0.15 eV/Å. A learned potential proposes how the ions follow a strain or a field, and directions in which it slides are pinned. That can leave one cell's modulus a fifth too high. The moduli are Voigt's averages, an upper bound. Neighbours are counted within 1.32 times the cation's usual distance to its three nearest anions, and their means are over the cations. The mean bond length averages each kind of bond's median. The formation energy is from the elements' crystals and molecules, whose runs had their own cutoff and k-meshes, with no correction. The electrons' responses are plain r²SCAN's. The spectrum is of independent electrons on a finer mesh, with the empty bands raised by HSE06's shift. Tauc's line is fitted where α is 30,000 to 200,000 per cm, and no gap is given where it ends well below the cells' lowest transitions. The index is at 633 nm, from ε∞ in a finite field, with that spectrum's dispersion.", "check_against_measurements": {"summary": "Against measurements on dense films and bulk glasses of oxides and oxynitrides, this method's mean error, and its root-mean-square error in a change, were: density 1% low and 5% (45 cases); Young's modulus 18% low and 21% (29 cases); index 1% high and 3% (34 cases); dielectric constant κ 3% low and 37% (76 cases); Tauc gap 13% low and 23% (31 cases, and 1 with no value). Over amorphous materials of all sorts, they were 1% high and 2% for 50 bond lengths, and 1% high and 13% for 53 coordination numbers. No formation energy or thermal conductivity was compared.", "properties": {"density": {"bar": "met", "least_change_taken_as_resolved": "12%"}, "Young's modulus": {"bar": "missed, with an error in a change of 21% (23% among films), against a bar of 11% and 64% for predicting no change", "least_change_taken_as_resolved": "26%"}, "refractive index": {"bar": "missed, with an error in a change of 4.1% among films, against a bar of 3.5% and 19% for predicting no change", "least_change_taken_as_resolved": "7%"}, "dielectric constant κ": {"bar": "missed, with an error in a change of 37% (45% among films), against a bar of 15% and 90% for predicting no change", "least_change_taken_as_resolved": "57%"}, "Tauc gap": {"bar": "missed, with an error in a change of 23%, against a bar of 9% and 39% for predicting no change", "least_change_taken_as_resolved": "26%"}, "mean bond length": {"bar": "missed, with an error in a change of 2.7% among films, against a bar of 2% and 22% for predicting no change", "least_change_taken_as_resolved": "4%"}, "mean coordination number": {"bar": "missed, with an error in a change of 13% (15% among films), against a bar of 10% and 69% for predicting no change", "least_change_taken_as_resolved": "17%"}}}, "atoms_in_the_cell": {"Al": 4, "O": 60, "Y": 36}, "density_g_per_cm3": 5.098, "youngs_modulus_gpa": 104.654, "mean_coordination": 6.175, "mean_bond_length_angstrom": 2.264, "formation_energy_ev_per_atom": -3.756, "bulk_modulus_gpa": 99.524, "shear_modulus_gpa": 39.5, "failures": [], "structure_from_the_learned_potential": {"cubic_cell_side_angstrom": 11.219, "positions_angstrom": {"Al": [[2.525, 2.127, 0.34], [10.413, 6.62, 4.353], [4.551, 8.627, 10.018], [9.219, 5.803, 9.071]], "O": [[6.934, 2.056, 10.602], [5.127, 5.054, 11.051], [10.374, 8.493, 0.271], [9.978, 8.287, 4.738], [8.432, 10.409, 2.162], [6.052, 0.076, 7.4], [1.976, 4.405, 9.268], [3.373, 6.635, 2.16], [1.591, 7.522, 7.725], [8.602, 2.104, 7.121], [4.755, 9.123, 5.82], [2.029, 4.102, 6.487], [5.526, 8.34, 8.557], [7.276, 1.979, 2.321], [4.681, 3.381, 5.833], [1.925, 7.97, 4.36], [5.971, 2.778, 8.223], [2.244, 10.006, 6.853], [0.988, 6.421, 0.251], [7.665, 10.018, 4.822], [3.291, 7.383, 9.844], [3.827, 6.397, 5.464], [10.436, 7.042, 8.593], [3.57, 1.253, 7.923], [1.929, 3.585, 3.704], [0.343, 9.916, 2.809], [3.972, 10.295, 9.957], [0.043, 5.883, 5.689], [9.629, 1.63, 9.829], [1.874, 9.285, 0.445], [5.362, 0.967, 4.611], [5.356, 3.982, 2.511], [7.899, 6.768, 1.796], [0.627, 1.613, 8.04], [6.029, 6.189, 3.822], [5.592, 7.949, 0.035], [3.896, 2.401, 10.471], [10.554, 2.802, 4.727], [8.207, 7.015, 10.106], [0.096, 6.285, 2.893], [10.475, 1.212, 1.618], [9.059, 9.658, 7.53], [8.915, 5.721, 4.366], [4.719, 5.624, 7.879], [1.388, 3.435, 0.578], [7.766, 5.172, 8.235], [10.298, 4.258, 8.038], [7.368, 3.766, 5.21], [5.668, 0.073, 1.014], [6.112, 8.735, 2.762], [0.135, 9.899, 9.016], [6.999, 7.284, 6.132], [3.417, 9.873, 3.026], [3.436, 1.657, 1.783], [1.657, 0.718, 10.984], [2.571, 1.005, 4.886], [11.022, 10.911, 5.752], [8.118, 10.319, 10.585], [9.647, 4.675, 10.406], [9.497, 4.165, 1.962]], "Y": [[11.207, 3.056, 2.547], [0.039, 10.555, 0.749], [5.385, 0.885, 9.348], [7.613, 4.143, 3.095], [4.111, 11.177, 6.209], [5.834, 5.393, 5.887], [8.04, 3.109, 9.061], [0.844, 5.485, 7.712], [9.871, 6.077, 0.937], [3.905, 2.609, 3.871], [3.799, 3.555, 7.941], [1.747, 10.188, 4.46], [9.687, 10.402, 4.023], [7.662, 7.634, 4.096], [3.716, 7.668, 7.27], [11.209, 8.8, 6.841], [9.91, 0.522, 7.838], [1.466, 7.841, 2.106], [7.438, 8.816, 0.89], [3.568, 10.7, 1.047], [9.283, 8.848, 9.561], [8.413, 0.974, 0.651], [5.498, 6.225, 1.672], [2.016, 5.559, 4.6], [2.795, 5.284, 11.091], [6.907, 9.302, 6.841], [6.13, 6.267, 9.43], [4.295, 8.015, 3.959], [9.377, 4.13, 5.987], [1.093, 2.226, 5.866], [1.141, 7.994, 9.991], [5.485, 2.532, 0.924], [6.52, 2.031, 6.229], [2.012, 0.007, 8.812], [6.423, 10.981, 3.133], [0.054, 3.097, 9.856]]}}, "structure_relaxed_by_dft": {"cubic_cell_side_angstrom": 11.161, "positions_angstrom": {"Al": [[2.515, 2.143, 0.348], [10.34, 6.579, 4.29], [4.539, 8.557, 9.974], [9.212, 5.733, 8.99]], "O": [[6.927, 2.089, 10.587], [5.12, 4.971, 11.023], [10.254, 8.465, 0.305], [9.915, 8.262, 4.597], [8.349, 10.336, 2.107], [6.061, 0.057, 7.402], [1.983, 4.374, 9.245], [3.312, 6.61, 2.116], [1.59, 7.52, 7.7], [8.596, 2.087, 7.098], [4.782, 9.059, 5.784], [2.016, 4.099, 6.442], [5.526, 8.275, 8.52], [7.196, 1.928, 2.344], [4.658, 3.354, 5.844], [1.905, 7.965, 4.3], [5.961, 2.746, 8.229], [2.271, 9.943, 6.813], [0.926, 6.393, 0.219], [7.607, 9.978, 4.766], [3.276, 7.317, 9.82], [3.768, 6.379, 5.456], [10.399, 7.003, 8.541], [3.592, 1.219, 7.907], [1.912, 3.55, 3.703], [0.361, 9.885, 2.757], [3.931, 10.207, 9.899], [0.037, 6.009, 5.7], [9.615, 1.574, 9.819], [1.852, 9.246, 0.444], [5.348, 0.969, 4.604], [5.346, 3.995, 2.543], [7.835, 6.685, 1.799], [0.634, 1.613, 7.994], [5.925, 6.226, 3.842], [5.585, 7.855, 0.02], [3.869, 2.391, 10.403], [10.46, 2.896, 4.71], [8.208, 6.919, 10.077], [0.103, 6.157, 2.874], [10.4, 1.173, 1.714], [9.067, 9.548, 7.441], [8.854, 5.684, 4.323], [4.688, 5.586, 7.863], [1.372, 3.441, 0.596], [7.76, 5.12, 8.139], [10.285, 4.264, 8.011], [7.306, 3.757, 5.208], [5.627, 0.091, 0.898], [6.064, 8.668, 2.683], [0.108, 9.878, 9.028], [7.044, 7.214, 6.13], [3.513, 9.948, 3.072], [3.437, 1.681, 1.781], [1.627, 0.753, 10.923], [2.562, 1.028, 4.895], [10.972, 10.856, 5.684], [8.012, 10.267, 10.45], [9.574, 4.59, 10.334], [9.407, 4.099, 1.889]], "Y": [[11.145, 3.075, 2.541], [0.017, 10.533, 0.689], [5.416, 0.819, 9.372], [7.592, 4.085, 3.089], [4.116, 11.112, 6.187], [5.788, 5.37, 5.88], [8.038, 3.074, 9.037], [0.898, 5.466, 7.685], [9.779, 6.015, 0.875], [3.904, 2.596, 3.88], [3.794, 3.5, 7.964], [1.736, 10.18, 4.432], [9.627, 10.411, 3.925], [7.607, 7.615, 4.069], [3.704, 7.659, 7.239], [11.092, 8.645, 6.708], [9.887, 0.478, 7.81], [1.371, 7.804, 2.08], [7.437, 8.736, 0.852], [3.538, 10.664, 1.039], [9.229, 8.782, 9.491], [8.345, 0.96, 0.666], [5.478, 6.203, 1.687], [1.991, 5.541, 4.555], [2.778, 5.294, 11.071], [6.892, 9.243, 6.809], [6.115, 6.194, 9.395], [4.249, 7.986, 3.927], [9.277, 4.185, 6.01], [1.057, 2.25, 5.824], [1.136, 7.969, 9.917], [5.44, 2.605, 0.898], [6.502, 2.011, 6.231], [2.016, 11.155, 8.757], [6.316, 10.913, 3.086], [0.088, 3.064, 9.814]]}}, "run_times": ["melt and quench on the learned potential PET-MAD-S 1.6 (with VASP's single points, to correct its pressure), 6 runs (100 atoms): 5,795 to 10,186 s each on 4 vCPUs (AMD EPYC).", "r²SCAN+rVV10 relaxation in VASP, 6 runs (100 atoms): 400 to 1,085 s each on 16 vCPUs (AMD EPYC).", "r²SCAN response to a field in VASP, 4 runs (100 atoms): 1,410 to 2,270 s each on 16 vCPUs (AMD EPYC, Intel Xeon).", "r²SCAN+rVV10 force constants in VASP, 4 runs (100 atoms): 630 to 756 s each on 16 vCPUs (AMD EPYC, Intel Xeon).", "r²SCAN+rVV10 elastic constants in VASP, 6 runs (100 atoms): 788 to 1,723 s each on 16 vCPUs (AMD EPYC, Intel Xeon).", "HSE06 levels in VASP, 4 runs (100 atoms): 346 to 524 s each on 16 vCPUs (AMD EPYC).", "r²SCAN optical spectrum in VASP, 4 runs (100 atoms): 861 to 1,380 s each on 16 vCPUs (AMD EPYC, Intel Xeon)."]}